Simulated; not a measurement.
{"formula": "KIrPtGe2", "space_group": "I-4m2", "property": "relaxed structure and formation energy", "method": {"name": "r²SCAN", "program": "our DFT code", "known_error": "On alloys and other crystals with few anions or none in our tests, it missed measured formation enthalpies by 0.05 eV per atom and volumes by 1.5% on average. Its competing phases and elements may have used any of our builds. Put on one zero, their energies agreed within 0.13 meV per atom in nine of ten, but about one magnetic run in fifty ended in another state."}, "notes": ["A learned potential took the relaxation's first steps, and DFT finished it. No distortion of lower symmetry was looked for, except any that an order of spins or orbitals brings, so the crystal may be unstable against one.", "The values with spin–orbit coupling rest on a further run, with no atom moved. All the others leave it out. In our tests on six compounds, our DFT code and VASP differed by 0.01 eV per atom on average in the coupling's effect on the formation energy.", "The hull is built from a list of measured and predicted phases of these elements, in the same method. Most of those were relaxed by a learned potential and then loosely by DFT, which in a few left the potential's cell as it was.", "In our tests the cohesive energies of 22 transition metals missed by 0.4 eV per atom on average, and a compound carries its elements' errors in proportion.", "The states at the Fermi level are averaged over about 0.1 eV.", "The formation energy is relative to bcc K, fcc Ir, fcc Pt and diamond Ge.", "Our list of phases has no other structure of this formula, so none was compared."], "values": {"formation_energy_eV_per_atom": -0.457, "energy_above_hull_meV_per_atom": 0, "cohesive_energy_eV_per_atom": 4.74, "band_gap_eV": 0.0, "states_at_fermi_level_per_eV_per_atom": 0.21, "unenhanced_sommerfeld_coefficient_mJ_per_K2_per_mol_of_atoms": 0.5, "density_g_per_cm3": 8.5, "volume_Å3_per_atom": 22.33, "magnetic_order": "none", "formation_energy_with_spin_orbit_eV_per_atom": -0.433, "band_gap_with_spin_orbit_eV": 0.0, "states_at_fermi_level_with_spin_orbit_per_eV_per_atom": 0.23, "dimensions_of_bonding": 3, "is_polar": false, "nearest_neighbours_Å": {"Ir–Ge": 2.47, "Pt–Ge": 2.47, "K–Ge": 3.49}, "neighbours": {"K": "8 Ge at 3.49 Å, 4 Ir at 3.98 Å, 4 Pt at 3.98 Å and 4 K at 4.03 Å", "Ir": "4 Ge at 2.47 Å and 4 Pt at 2.85 Å", "Pt": "4 Ge at 2.47 Å and 4 Ir at 2.85 Å", "Ge": "2 Ir at 2.47 Å, 2 Pt at 2.47 Å and 4 K at 3.49 Å"}, "lowest_mixture_of_other_formulas": [{"formula": "KIrGe", "space_group": "P4/nmm", "share_of_atoms": 0.4, "formation_energy_eV_per_atom": -0.376, "structure_is_from": "OQMD"}, {"formula": "KPt2Ge2", "space_group": "C2/c", "share_of_atoms": 0.333, "formation_energy_eV_per_atom": -0.528, "structure_is_from": "Alexandria"}, {"formula": "IrPtGe2", "space_group": "Pmc2_1", "share_of_atoms": 0.267, "formation_energy_eV_per_atom": -0.457, "structure_is_from": "OQMD"}], "energy_above_that_mixture_meV_per_atom": -9}, "structure": {"cell": {"a": 4.034, "c": 13.722}, "sites": [["K", "2a", 0, 0, 0], ["Ir", "2c", 0, 0.5, 0.25], ["Pt", "2d", 0, 0.5, 0.75], ["Ge", "4e", 0, 0, 0.3537]], "relaxed_in": "r²SCAN", "before_relaxation": {"source": "a calculated one from the Alexandria database", "space_group": "I-4m2", "cell": {"a": 4.079, "c": 13.654}, "sites": [["K", "2a", 0, 0, 0], ["Ir", "2c", 0, 0.5, 0.25], ["Pt", "2d", 0, 0.5, 0.75], ["Ge", "4e", 0, 0, 0.3552]]}}, "notes_on_the_results": {"notes": ["The relaxed crystal is itself among the listed phases, one from Alexandria.", "No lower state came from starting with parallel spins.", "Its electrons could fill whole bands, but these overlap the next by at least 0.94 eV."]}, "run_times": {"relaxation_and_ground_state": ["The learned potential PET-MAD, first guess at the structure, which DFT may not use (5 atoms): 13 s on 4 vCPUs (AMD EPYC).", "Our DFT code, r²SCAN single point, 5 runs (5 atoms): from 10 s (288 k-points, light settings) to 20 s (800 k-points) on 4 vCPUs (Intel Xeon), summing to 74 s.", "Our DFT code, r²SCAN relaxation (5 atoms, 400 k-points, 5 steps): 38 s on 4 vCPUs (Intel Xeon).", "Our DFT code, r²SCAN single point with band energies (5 atoms, 400 k-points, bands at 184 k-points): 41 s on 4 vCPUs (Intel Xeon).", "Our DFT code, r²SCAN single point with density of states (5 atoms, 147 k-points, 1,176-point k-mesh for the density of states): 22 s on 4 vCPUs (Intel Xeon).", "Our DFT code, r²SCAN+SOC single point with density of states (5 atoms, 147 k-points, 1,176-point k-mesh for the density of states): 15 s on 16 vCPUs (Intel Xeon).", "Together these used 17 vCPU-minutes."]}}